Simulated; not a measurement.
{"formula": "Ca5AgO6", "space_group": "C2/m", "property": "magnetic ordering temperature, exchange couplings and magnons", "method": {"name": "r²SCAN fit to collinear orders' energies, with a classical Monte Carlo", "program": "The DFT code and UppASD 6.0.2", "known_error": "Our tests had too few crystals with such spins to give its error."}, "notes": ["The couplings are from the energies of collinear orders, with the relaxed crystal held. 10 runs were made, in cells of up to 24 atoms. The k-meshes have 48 to 75 points.", "The magnons are from linear spin-wave theory without anisotropy.", "The Curie–Weiss temperature is much rougher than an ordering temperature, and can have the wrong sign where couplings compete.", "A coupling's neighbours are the number of such pairs that an atom of its first site has, on average.", "With the same couplings, quantum spins S would have mean-field and Curie–Weiss temperatures (S + 1)/S times as large as these classical ones.", "The remaining notes are on the crystal's structure and ground state.", "r²SCAN can choose the wrong magnetic order, or give one to a crystal that really has none."], "caution": "Some of these results are doubtful; see the notes after them.", "values": {"neel_temperature_K": 5.5, "mean_field_temperature_K": 7.5, "curie_weiss_temperature_K": -4.0, "model_keeps_the_order": true, "magnon_bandwidth_meV": 4.8, "fastest_magnon_speed_km_per_s": 2.8, "slowest_magnon_speed_km_per_s": 0.97, "mean_spins_with_what_they_induce_μB": {"Ag": 1.0}, "chief_couplings": [{"pair": "Ag–Ag", "distance_Å": 5.81, "neighbours": 4, "spins": "parallel", "J_meV": 0.11}, {"pair": "Ag–Ag", "distance_Å": 5.94, "neighbours": 2, "spins": "opposed", "J_meV": -0.04}, {"pair": "Ag–Ag", "distance_Å": 5.94, "neighbours": 2, "spins": "parallel", "J_meV": 0.0}, {"pair": "Ag–Ag", "distance_Å": 6.65, "neighbours": 2, "spins": "opposed", "J_meV": -0.48}, {"pair": "Ag–Ag", "distance_Å": 7.47, "neighbours": 4, "spins": "opposed", "J_meV": -0.12}]}, "structure": {"cell": {"a": 5.944, "b": 9.978, "c": 5.945, "beta": 112.01}, "sites": [["Ag", "2a", 0, 0, 0], ["Ca", "2d", 0, 0.5, 0.5], ["Ca", "4g", 0, 0.3359, 0], ["Ca", "4h", 0, 0.1619, 0.5], ["O", "4i", 0.2662, 0, 0.7306], ["O", "8j", 0.2445, 0.1669, 0.2465]], "relaxed_in": "r²SCAN", "starting_structure": "a calculated one from the Alexandria database"}, "ground_state": {"method": "r²SCAN", "program": "dft", "energy_above_hull_meV_per_atom": 40, "magnetic_order": "antiferromagnetic"}, "notes_on_the_results": {"notes": ["They are fitted to E = −Σ J e·e over pairs of unit vectors, so a positive J favours parallel spins. There are 5 couplings, out to 7.5 Å, which take in those of longer bonds. They have as many terms as there are energies, so nothing tests the fit. Divalent silver is like divalent copper, for which KCuF₃ came out over four times too warm, and it has hardly been tested here.", "All of one atom's couplings add up to: Ag +1.94 meV. In such a sum each counts as positive where it favours this order. In the model, parallel spins lie 1.5 meV per spin above this order, with the structure held.", "In the model this order is stable against every small turn, so no spiral, canting or other order lies lower.", "The remaining notes are on the crystal's structure and ground state.", "Without a U, the gap in r²SCAN of a compound with moments on an open d shell can be several times too narrow."]}, "run_times": {"this_property": ["r²SCAN single point, 10 runs (24 atoms, spin-polarised): from 11 s (48 k-points) to 27 s (75 k-points) on 16 vCPUs (AMD EPYC), summing to 3.1 min.", "UppASD, classical Heisenberg Monte Carlo temperature scan with the model's ground state and spin waves (2 spins and 14 couplings per cell, supercells of some thousands of spins): 20 s on 16 vCPUs (AMD EPYC).", "Together these used 54 vCPU-minutes."]}}